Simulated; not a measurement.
{"material": "amorphous SiO₂/largely crystalline HfO₂ with an oxide layer of 75% Zr and 25% Al", "family": "dipole layers between amorphous silica and largely crystalline hafnia", "design": {"dopant": "Zr", "codopant": "Al", "share": 25}, "added_cations_1e14_per_cm2": {"Al": 1.81, "Zr": 5.44}, "method": "Learned potentials made this structure. NEP89 quenched the two films, and PET-MAD relaxed them, and then, with every mass set to 25 u, melted the middle of the stack at 5000 K, held it at 3200 K for 4.5 ps, cooled it to 1400 K in 9 ps and then to 100 K, and relaxed it. r²SCAN at 500 eV (PAW, Γ point, dipole correction) then relaxed it for up to 12 steps, towards 0.12 eV/Å. Atoms tagged 0 stayed where the potentials put them, and those tagged 2 moved as one body. The undoped stacks' and crystalline oxides' values were calculated beforehand in the DFT code, with the same PAW files. A threshold shift is the vacuum step of a blank, which is the same stack with a layer of HfO₂, less this stack's.", "check_against_measurements": "This method missed its check: for six elements, differences between mean shifts were 0.32 V off, where 0.25 was allowed and predicting no change gives 0.44. That supports a large change's direction, and not its size. The other quantities are unchecked. Measured with Al alone, in other stacks: +40 mV for each 10¹⁴/cm² (Suarez-Segovia et al., IEEE Electron Device Letters), and +0.12 V for 0.56 nm of its oxide (Zheng et al., IEEE Transactions on Electron Devices, 2022). No measured shift was compared for Zr.", "limits": "There is no silicon channel, gate metal or fixed charge, and the layer was put at the interface by hand. The potentials have no explicit long-range electrostatics. PET-MAD's energies favour large dipoles more than r²SCAN's do, so it probably exaggerates differences between layers. The slab's free faces can set its gap. The melt's height is fixed by an assumed volume for each oxide, which the added thickness mostly repeats.", "note": "This is one small glass. Its step scatters from glass to glass by 0.6 to 1.2 V, depending on the layer, so only the mean of many is a prediction. A state's shares are as the DFT code divides it among the atoms, and another division would give other shares.", "zero_of_the_shifts": "The blank only adds HfO₂ to HfO₂, which should shift nothing, yet its vacuum step lies 0.26 ± 0.05 V from that of the stack with no layer, for an unknown cause. So the zero of these shifts is unsure by about that much, and those from the blank were mostly more negative than the measured ones. This layer's mean shift is negative from the blank and positive from the stack with no layer, so the calculation doesn't show which way it moves a threshold.", "threshold_shift_of_all_cells_V": {"mean": -0.049, "standard_error": 0.066, "cells": 128, "mean_from_the_stack_with_no_layer": 0.216}, "r2SCAN": {"vacuum_step_hafnia_less_silica_eV": -1.88, "slab_gap_eV": 3.897, "highest_filled_state_shares": {"Si": 0.0, "O": 0.95, "Hf": 0.03, "Zr": 0.01, "Al": 0.0}, "lowest_empty_state_shares": {"Si": 0.0, "O": 0.43, "Hf": 0.57, "Zr": 0.0, "Al": 0.0}, "threshold_shift_V": -0.262, "largest_force_left_eV_per_angstrom": 0.087, "dopants": {"Al": {"effective_coordination_number": 4.37, "oxygen_bond_angstrom": 1.803, "share_of_its_oxygens_on_Si": 0.11, "share_of_its_oxygens_on_Hf": 0.56}, "Zr": {"effective_coordination_number": 5.33, "oxygen_bond_angstrom": 2.083, "share_of_its_oxygens_on_Si": 0.38, "share_of_its_oxygens_on_Hf": 0.55}}, "Si_O_Si_bridges": 42, "oxygens_on_one_Si": 12, "O_O_bonds": 0}, "structure_from_the_learned_potentials": {"cell_angstrom": [10.5, 10.5, 29.0], "elements": "Si Si O O O Si O Si Si O O Si O O Si O O O O O O Si O O Si Si Si Si O O O Si O O O O Si O Si O O O O O Si O O O Si O O Si O Si O O Si O O O Si O Si O O O O O Si O Si O Hf O Hf O O O O O O O O O Hf Hf Hf Hf O O O O O O O Hf Hf Hf O O O O O Hf Hf O O O O Hf O Hf O O O Hf O Hf Hf O Hf O O Hf O O O O Hf Hf Hf O Hf O O O O O Hf O Hf O O O Zr O Zr O Zr O Zr Al Zr O O Zr O O O O O O O O O O Al", "tags": "11010011101110000100101101000010011000100000001101111100010111110011101111111111112121212122211211222122222122221212212212121221212111212111122211111111111111111111111", "positions_angstrom": [[9.283, 6.396, 11.717], [5.745, 7.557, 9.5], [6.332, 1.3, 5.195], [3.392, 1.606, 13.666], [5.314, 8.679, 8.402], [4.929, 1.329, 6.048], [4.92, 1.632, 11.466], [7.505, 4.096, 10.435], [3.409, 1.487, 12.069], [9.841, 3.925, 6.922], [5.848, 4.107, 10.483], [7.788, 10.182, 13.154], [2.311, 5.658, 10.111], [1.359, 10.039, 5.441], [8.41, 9.022, 7.389], [3.289, 8.158, 5.622], [5.456, 6.79, 6.418], [8.158, 5.333, 11.241], [3.045, 9.826, 7.634], [9.927, 9.384, 6.96], [4.551, 6.64, 10.016], [8.284, 3.799, 7.383], [1.157, 0.483, 9.986], [4.478, 6.554, 13.908], [10.483, 0.13, 6.086], [9.682, 9.504, 15.35], [7.74, 1.018, 5.969], [6.879, 6.454, 7.112], [4.402, 2.863, 6.128], [0.426, 1.409, 6.957], [3.031, 0.272, 16.311], [3.821, 6.833, 6.401], [3.861, 0.31, 5.358], [7.529, 2.699, 11.328], [1.199, 3.813, 13.521], [8.003, 7.577, 6.784], [0.567, 2.962, 7.348], [3.082, 6.84, 7.879], [1.004, 2.109, 10.356], [7.867, 2.301, 6.956], [8.279, 9.181, 8.981], [9.19, 0.723, 5.215], [6.716, 6.516, 8.732], [3.444, 5.372, 5.774], [4.472, 10.071, 8.408], [1.948, 3.514, 6.774], [0.662, 1.13, 13.825], [3.811, 10.241, 9.876], [2.856, 9.693, 6.004], [8.836, 7.9, 11.382], [10.469, 2.424, 11.596], [3.507, 5.823, 9.075], [6.44, 8.353, 10.685], [0.195, 2.551, 13.247], [8.104, 3.951, 8.975], [0.556, 2.949, 8.966], [3.469, 4.04, 6.724], [2.701, 10.432, 12.03], [7.447, 10.14, 6.751], [6.47, 9.301, 13.476], [5.913, 2.887, 11.623], [2.485, 2.396, 11.05], [1.598, 6.824, 11.009], [9.253, 0.423, 19.689], [3.98, 4.497, 8.229], [5.157, 0.792, 7.582], [1.852, 8.375, 10.438], [8.004, 10.28, 11.525], [2.312, 9.926, 10.495], [7.414, 4.981, 6.688], [7.946, 8.968, 10.584], [9.084, 9.466, 13.853], [7.31, 6.344, 19.746], [3.35, 8.716, 14.4], [7.767, 1.73, 19.488], [7.665, 7.76, 18.212], [6.078, 1.852, 16.203], [1.938, 8.63, 20.051], [9.042, 8.258, 16.249], [1.161, 7.364, 17.702], [4.479, 4.475, 15.744], [9.417, 5.83, 19.441], [2.404, 9.614, 23.797], [5.931, 7.903, 20.054], [2.402, 2.93, 22.271], [2.461, 5.829, 17.343], [5.902, 8.179, 22.277], [8.811, 9.488, 18.129], [4.152, 6.776, 21.791], [5.895, 2.37, 20.054], [9.404, 9.61, 23.802], [7.652, 9.298, 21.984], [2.402, 1.554, 23.744], [9.636, 8.435, 20.114], [4.333, 2.261, 17.78], [4.154, 0.265, 23.368], [3.966, 1.57, 19.589], [9.551, 4.217, 18.228], [2.403, 6.805, 23.746], [0.653, 9.298, 21.981], [0.656, 6.777, 21.79], [5.862, 7.2, 16.602], [0.652, 4.048, 21.978], [5.903, 2.931, 22.271], [7.654, 0.264, 23.37], [2.4, 4.363, 23.798], [7.651, 6.778, 21.79], [8.328, 2.59, 17.66], [4.152, 1.527, 21.787], [7.653, 5.514, 23.37], [0.655, 1.526, 21.786], [9.403, 2.93, 22.271], [5.904, 5.142, 20.334], [5.904, 4.359, 23.8], [7.08, 4.132, 15.618], [4.152, 5.514, 23.372], [7.654, 1.526, 21.787], [7.825, 6.514, 16.4], [0.654, 5.514, 23.369], [9.403, 6.801, 23.744], [0.592, 10.329, 20.114], [4.153, 4.048, 21.983], [7.304, 5.126, 18.006], [9.403, 8.18, 22.275], [4.214, 4.959, 18.167], [4.156, 9.3, 21.98], [9.403, 1.55, 23.74], [1.911, 6.112, 15.296], [2.404, 8.181, 22.274], [5.59, 8.614, 18.109], [0.654, 0.265, 23.367], [5.512, 9.689, 16.247], [3.936, 5.039, 20.112], [2.901, 3.21, 20.165], [5.902, 9.608, 23.805], [0.373, 9.773, 18.154], [9.404, 4.361, 23.798], [2.166, 0.672, 19.328], [5.638, 3.769, 17.134], [9.454, 5.241, 16.305], [0.6, 7.041, 19.576], [5.904, 1.548, 23.738], [7.654, 4.048, 21.981], [5.9, 6.8, 23.746], [0.152, 5.101, 14.596], [5.63, 3.559, 13.041], [5.729, 5.016, 14.3], [0.792, 9.426, 15.38], [7.976, 2.104, 15.509], [7.039, 6.655, 14.535], [2.373, 9.372, 17.814], [4.756, 0.742, 16.788], [2.279, 0.035, 14.416], [0.995, 4.472, 17.709], [3.653, 7.808, 17.725], [5.467, 8.242, 14.776], [9.493, 3.14, 14.283], [0.097, 6.277, 10.805], [4.359, 10.254, 18.493], [9.209, 3.107, 20.032], [1.964, 6.84, 12.558], [7.079, 10.416, 18.509], [2.282, 5.959, 19.594], [7.64, 1.128, 13.841], [9.004, 0.243, 16.254], [9.654, 6.139, 13.276], [2.804, 7.05, 14.028]]}, "structure_after_r2SCAN": {"cell_angstrom": [10.5, 10.5, 29.0], "elements": "Si Si O O O Si O Si Si O O Si O O Si O O O O O O Si O O Si Si Si Si O O O Si O O O O Si O Si O O O O O Si O O O Si O O Si O Si O O Si O O O Si O Si O O O O O Si O Si O Hf O Hf O O O O O O O O O Hf Hf Hf Hf O O O O O O O Hf Hf Hf O O O O O Hf Hf O O O O Hf O Hf O O O Hf O Hf Hf O Hf O O Hf O O O O Hf Hf Hf O Hf O O O O O Hf O Hf O O O Zr O Zr O Zr O Zr Al Zr O O Zr O O O O O O O O O O Al", "tags": "11010011101110000100101101000010011000100000001101111100010111110011101111111111112121212122211211222122222122221212212212121221212111212111122211111111111111111111111", "positions_angstrom": [[9.234, 6.55, 11.632], [5.742, 7.557, 9.5], [6.332, 1.3, 5.195], [3.387, 1.794, 13.584], [5.314, 8.679, 8.402], [4.929, 1.329, 6.048], [4.944, 1.721, 11.405], [7.48, 4.213, 10.402], [3.43, 1.61, 11.999], [9.841, 3.925, 6.922], [5.827, 4.191, 10.417], [7.707, 10.476, 12.989], [2.27, 5.713, 10.093], [1.359, 10.039, 5.441], [8.41, 9.022, 7.389], [3.289, 8.158, 5.622], [5.456, 6.79, 6.418], [8.09, 5.503, 11.16], [3.045, 9.826, 7.634], [9.927, 9.384, 6.96], [4.543, 6.643, 10.016], [8.284, 3.799, 7.383], [1.138, 0.544, 10.0], [4.437, 6.85, 13.626], [10.483, 0.13, 6.086], [9.613, 9.809, 15.155], [7.74, 1.018, 5.969], [6.879, 6.454, 7.112], [4.402, 2.863, 6.128], [0.426, 1.409, 6.957], [2.947, 0.584, 16.154], [3.821, 6.833, 6.401], [3.861, 0.31, 5.358], [7.527, 2.863, 11.352], [1.195, 4.024, 13.426], [8.003, 7.577, 6.784], [0.567, 2.962, 7.348], [3.082, 6.84, 7.879], [0.996, 2.169, 10.344], [7.867, 2.301, 6.956], [8.279, 9.181, 8.981], [9.19, 0.723, 5.215], [6.716, 6.516, 8.732], [3.444, 5.372, 5.774], [4.472, 10.071, 8.408], [1.948, 3.514, 6.774], [0.613, 1.363, 13.762], [3.816, 10.301, 9.864], [2.856, 9.693, 6.004], [8.823, 8.079, 11.406], [10.453, 2.577, 11.538], [3.497, 5.826, 9.075], [6.424, 8.37, 10.686], [0.173, 2.777, 13.17], [8.104, 3.951, 8.975], [0.556, 2.949, 8.966], [3.469, 4.04, 6.724], [2.707, 10.554, 11.994], [7.447, 10.14, 6.751], [6.376, 9.626, 13.314], [5.901, 3.004, 11.588], [2.488, 2.489, 10.983], [1.533, 6.917, 10.916], [9.165, 0.804, 19.471], [3.98, 4.497, 8.229], [5.157, 0.792, 7.582], [1.857, 8.456, 10.372], [7.906, 10.466, 11.359], [2.314, 10.003, 10.471], [7.414, 4.981, 6.688], [7.893, 9.065, 10.56], [9.028, 9.784, 13.657], [7.255, 6.739, 19.525], [3.27, 8.929, 14.305], [7.679, 2.104, 19.26], [7.581, 8.129, 17.987], [5.997, 2.208, 16.008], [1.847, 9.034, 19.823], [8.954, 8.574, 16.032], [1.092, 7.758, 17.501], [4.443, 4.86, 15.504], [9.348, 6.2, 19.238], [2.326, 10.032, 23.559], [5.871, 8.312, 19.838], [2.324, 3.348, 22.034], [2.416, 6.225, 17.168], [5.823, 8.597, 22.039], [8.726, 9.854, 17.925], [4.074, 7.194, 21.553], [5.809, 2.793, 19.806], [9.326, 10.028, 23.564], [7.574, 9.716, 21.746], [2.323, 1.972, 23.506], [9.547, 8.81, 19.895], [4.228, 2.636, 17.538], [4.076, 0.683, 23.131], [3.878, 1.96, 19.346], [9.463, 4.585, 18.02], [2.324, 7.223, 23.509], [0.574, 9.716, 21.743], [0.577, 7.195, 21.552], [5.785, 7.535, 16.399], [0.574, 4.466, 21.741], [5.824, 3.349, 22.034], [7.575, 0.682, 23.132], [2.322, 4.781, 23.56], [7.573, 7.196, 21.553], [8.278, 2.936, 17.44], [4.073, 1.945, 21.55], [7.575, 5.932, 23.132], [0.577, 1.944, 21.548], [9.325, 3.348, 22.033], [5.83, 5.575, 20.12], [5.826, 4.777, 23.563], [7.02, 4.485, 15.41], [4.074, 5.932, 23.134], [7.576, 1.944, 21.549], [7.754, 6.848, 16.167], [0.575, 5.932, 23.131], [9.325, 7.219, 23.506], [0.514, 10.749, 19.883], [4.075, 4.466, 21.745], [7.251, 5.475, 17.804], [9.325, 8.598, 22.038], [4.144, 5.317, 17.946], [4.078, 9.718, 21.742], [9.324, 1.968, 23.502], [1.896, 6.393, 15.154], [2.326, 8.599, 22.036], [5.506, 8.984, 17.886], [0.575, 0.683, 23.13], [5.425, 10.035, 16.039], [3.874, 5.432, 19.882], [2.828, 3.607, 19.938], [5.824, 10.026, 23.568], [0.281, 10.152, 17.95], [9.325, 4.779, 23.561], [2.082, 1.076, 19.096], [5.562, 4.129, 16.901], [9.372, 5.572, 16.11], [0.516, 7.41, 19.358], [5.826, 1.966, 23.501], [7.575, 4.466, 21.744], [5.822, 7.218, 23.508], [0.168, 5.337, 14.496], [5.545, 3.706, 12.971], [5.688, 5.317, 14.041], [0.717, 9.662, 15.224], [7.901, 2.422, 15.318], [6.966, 6.988, 14.32], [2.273, 9.716, 17.636], [4.674, 1.09, 16.58], [2.216, 0.249, 14.29], [0.912, 4.896, 17.525], [3.585, 8.167, 17.537], [5.388, 8.536, 14.585], [9.471, 3.393, 14.176], [0.018, 6.417, 10.675], [4.302, 10.635, 18.304], [9.117, 3.489, 19.818], [1.823, 6.962, 12.484], [7.004, 10.809, 18.282], [2.228, 6.379, 19.41], [7.557, 1.428, 13.66], [8.935, 0.56, 16.042], [9.598, 6.286, 13.185], [2.766, 7.286, 13.864]]}, "run_times": ["melt and quench of 2 cells with the learned potential PET-MAD, 64 runs (167 atoms): 2,811 to 7,148 s each on 4 vCPUs (AMD EPYC, Intel Xeon).", "r²SCAN relaxation, 128 runs (167 atoms): 130 to 963 s each on 16 vCPUs (AMD EPYC, Intel Xeon).", "HSE06 single point, 4 runs (167 atoms): 444 to 1,041 s each on 16 vCPUs (AMD EPYC, Intel Xeon)."]}